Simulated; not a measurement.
{"formula": "BaCu2ZrSe4", "space_group": "I222", "property": "orbital make-up of the electronic states", "method": {"name": "r²SCAN+rVV10, with Löwdin's projections of the states", "program": "our DFT code", "known_error": "In our tests on 61 crystals, our DFT code and VASP agreed within 0.05 eV on a centre and 1 point on a share nine times in ten, but another choice of orbitals often changes a share by 10 to 60% of itself, and typically moves a centre by 0.1 eV, or by 0.3 for an early metal's d and 0.7 for a metal's p."}, "notes": ["Our DFT code projects the states on free atoms' orbitals, made orthogonal by Löwdin's method, and our own script averages over energy, so counts and shares are approximate.", "A shell's centre is the mean energy of the middle 80% of its filled states, over all its element's atoms, and its marks are the means around their 10% and 90% points. Its count includes its share of the bonds, so a formally empty shell has one too.", "Energies are from the valence-band top, and states are counted down to −12 eV, or −17 for Ba 5p, Zr 4d and Se 4p. A shell may have gaps between its marks, so its centre is a mean and needn't be a level. Weight in a distant band can pull a mark far out, and the centre too.", "The shares of the highest filled and the lowest empty state are means over any states that are degenerate with them. Those within 0.3 eV can differ, since a flatter band nearby can outweigh that state.", "The rest of the states lies in shells that aren't named, such as most elements' outer s, or in no orbital, as between the atoms. Most metals' empty p shells aren't projected on, so their neighbours' counts and shares take in part of that weight.", "The empty d shell of Ba is projected on for the shares, and not for the counts.", "The d shell of Ba is wide enough to take in part of the neighbours' states, so its weight in the filled states can be too high.", "These states are calculated without spin–orbit coupling, which would split Ba 5p and Se 4p.", "The remaining notes are on the crystal's structure and ground state.", "r²SCAN+rVV10 puts Cu's and Ag's filled d levels too high, so such a compound's gap is typically 0.6 to 1.1 eV too narrow, and can close."], "structure": {"cell": {"a": 6.406, "b": 7.742, "c": 8.536}, "sites": [["Ba", "2a", 0, 0, 0], ["Cu", "4j", 0, 0.5, 0.1436], ["Zr", "2c", 0, 0, 0.5], ["Se", "8k", 0.2242, 0.1869, 0.3208]], "relaxed_in": "r²SCAN+rVV10", "starting_structure": "a calculated one from the Alexandria database"}, "values": {"filled_shells": {"Ba 5p": {"electrons_per_atom": 6.0, "centre_eV": -13.44, "lower_mark_eV": -14.0, "upper_mark_eV": -12.7}, "Cu 3d": {"electrons_per_atom": 9.7, "centre_eV": -2.18, "lower_mark_eV": -3.5, "upper_mark_eV": -1.3}, "Zr 4d": {"electrons_per_atom": 2.7, "centre_eV": null, "lower_mark_eV": null, "upper_mark_eV": -1.5}, "Se 4p": {"electrons_per_atom": 4.8, "centre_eV": -3.08, "lower_mark_eV": -4.7, "upper_mark_eV": -1.4}}, "shares_within_0.3_eV_of_the_valence_band_top_percent": {"Cu 3d": 43, "Se 4p": 39, "Zr 4d": 3, "Ba 5d": 1, "the rest": 14}, "shares_within_0.3_eV_of_the_conduction_band_bottom_percent": {"Zr 4d": 59, "Se 4p": 12, "Ba 5d": 10, "Cu 3d": 3, "the rest": 17}, "shares_of_the_highest_filled_state_percent": {"Cu 3d": 42, "Se 4p": 41, "Zr 4d": 2, "the rest": 15}, "shares_of_the_lowest_empty_state_percent": {"Zr 4d": 50, "Ba 5d": 16, "Se 4p": 11, "Cu 3d": 4, "the rest": 19}}, "ground_state": {"method": "r²SCAN+rVV10", "program": "our DFT code", "energy_above_hull_meV_per_atom": 136, "magnetic_order": "none"}, "notes_on_the_results": {"notes": ["Part of Zr 4d lies far down, among the s bands, which pull its lower mark down to −8.7 eV, and can pull its centre too, which comes out at −3.17 eV, so neither is given as a value.", "The highest energy at which Ba 5p holds most of the states is −13.43 eV, with no empty range between that and the next filled states.", "The remaining notes are on the crystal's structure and ground state.", "The crystal lies 136 meV per atom above another structure of this formula, one from our own calculations in space group C2/m."]}, "run_times": {"this_property": ["Our DFT code, r²SCAN+rVV10 single point with density of states, 2 runs (8 atoms, 5×5×5 k-mesh, 11×11×11 k-mesh for the density of states): 36 to 40 s each on 16 vCPUs (AMD EPYC).", "Of these, the runs added for the analysis of the shells (methods run: r²SCAN+rVV10) used 11 vCPU-minutes.", "Of these, the runs added for the analysis of the band edges (methods run: r²SCAN+rVV10) used 9.6 vCPU-minutes.", "A calculation may also rest on runs that weren't added for it."]}}